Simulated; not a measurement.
{"formula": "Al4SiC4", "space_group": "P6_3mc", "property": "point defect", "of": {"defect": "C on Al's site", "site": ["Al", "2a", 0, 0, 0]}, "method": {"name": "HSE06 supercell at one k-point, with the atoms held where r²SCAN left them after a search in PBEsol, and corrected for its size", "program": "VASP 6.6.1, with our DFT code for the band gap and the permittivities, and pydefect 0.10.1 for the correction", "known_error": "This sort of defect wasn't checked systematically, but donors' levels deeper than 0.1 eV were 0.3 eV from measured ones on average, and anion vacancies' 0.5 eV."}, "notes": ["Only the nearest neighbours are listed, so longer bonds may be left out.", "The remaining notes are on the crystal's structure and ground state.", "The gap in r²SCAN is typically 20 to 30% too narrow, by our tests."], "caution": "Some of these results are doubtful; see the notes after them.", "values": {"host_band_gap_eV": 1.94, "stable_charges": [1, 0], "further_charges_may_be_stable": true, "transition_levels": [{"charges": "+1/0", "above_valence_band_eV": null, "below_conduction_band_eV": null}]}, "structure": {"cell": {"a": 3.276, "c": 21.689}, "sites": [["Al", "2a", 0, 0, 0], ["Al", "2b", "1/3", "2/3", 0.0849], ["Al", "2b", "1/3", "2/3", 0.3035], ["Al", "2b", "1/3", "2/3", 0.8956], ["Si", "2a", 0, 0, 0.1858], ["C", "2a", 0, 0, 0.1], ["C", "2a", 0, 0, 0.3488], ["C", "2b", "1/3", "2/3", 0.2132], ["C", "2b", "1/3", "2/3", 0.9836]], "relaxed_in": "r²SCAN", "starting_structure": "a measured one from the Crystallography Open Database"}, "ground_state": {"method": "r²SCAN", "program": "our DFT code", "energy_above_hull_meV_per_atom": 51, "magnetic_order": "none"}, "notes_on_the_results": {"notes": ["Charges from +1 to −1 were calculated, in a supercell of 126 atoms whose images lie 8.7 Å apart. There, at one mean-value k-point, away from Γ, VASP relaxed twelve defect structures with PBEsol, and then, with r²SCAN, the best at each charge that the defect held. A relaxation stops, often at its first step in the second functional, once it is predicted to gain under 4 meV more in the first or 8 meV in the second, and that gain is counted. One that runs out of steps may have up to 50 meV left. The size correction (after Kumagai and Oba) uses a static permittivity of 13.6 to 16.2 by axis. Of three sites it is on the one that is lowest at a charge of +1, by 0.13 and 2.14 eV in PBEsol. Its other charges were started only there, and on another site its levels may differ. Of the four sites that Al has, only three were calculated.", "VASP then ran HSE06 on three of the defect's structures and on the perfect cell, with the atoms held. Those are the states that were stable in r²SCAN or might become so, and the hybrid hasn't tested any other charge. The valence-band top is the perfect cell's highest level, moved by r²SCAN's step from its k-point to the true top, and the gap of 1.9 eV is HSE06's by our DFT code.", "As the Fermi level rises through the gap, the defect's charge goes from +1 to 0. (+1/0) isn't settled: at a charge of 0, the study in r²SCAN, with self-interaction taken out, traps its electron, and the hybrid binds it less than that study does, and by under 0.6 eV if at all, on a structure from that study. It isn't known whether the defect can turn negative.", "Counting from the valence-band top, the study from r²SCAN's energies, in the same gap, has (+1/0) at 1.54 eV. That study's energy at a charge of 0 isn't plain r²SCAN's, whose self-interaction tends to spread a carrier. The trapped electron's energy is taken from its orbital, as calculated in the same structure without that carrier. Not all of that study's levels are settled.", "At a charge of +1, it has 3 C at 1.50 to 1.53 Å, where Al had 4 C at 1.92 to 2.17 Å (of which 1 C is now 2.71 Å away), and lies 0.3 Å off the site.", "With self-interaction taken out, the study in r²SCAN traps an electron 0.39 eV from the conduction-band bottom, at a charge of 0. Methods can differ by half an eV or more on such a carrier, even on one structure.", "At a charge of −1 the extra electrons spread widely from each of the search's usual starting structures that settled in PBEsol, whose conduction band lies too low. So four distorted starting structures were relaxed again at a k-point where that band lies 1.12 eV higher. None gave a settled structure with those electrons localised in the gap. A DX centre isn't ruled out.", "These further numbers aren't settled. A state at a charge of 0 isn't counted, since a carrier is bound less than in r²SCAN with its self-interaction taken out. If it is counted, then by HSE06's own states, at +1 and 0, (+1/0) lies 0.25 eV below the conduction-band bottom.", "No starting structure put a second electron into the first one's distortion, so a state with two may lie lower than any here, which would deepen its level or add one.", "The remaining notes are on the crystal's structure and ground state.", "Learned potentials relaxed some other structures of this formula and put them higher, and DFT didn't calculate them, so one may still be lower."]}, "run_times": {"this_property": ["Our DFT code, r²SCAN single point (18 atoms, 98 k-points): 9 s on 4 vCPUs (Intel Xeon).", "Our DFT code, HSE06 single point (18 atoms, 128 k-points): 42 s on 16 vCPUs (AMD EPYC).", "Our DFT code, r²SCAN single point with band energies (18 atoms, 162 k-points, bands at 4 k-points): 12 s on 4 vCPUs (AMD EPYC).", "Our DFT code, r²SCAN DFPT Γ-point phonons, permittivity and Born charges with their ground state (18 atoms, 128 k-points, further k-points of its own for the field's response): 30 s on 16 vCPUs (AMD EPYC).", "pydefect, finite-size charge corrections, 19 runs: 2 to 7 s each on 4 vCPUs (AMD EPYC), summing to 71 s.", "Its runs, timed or not, include those on the perfect crystal, and the semilocal search for the defect's structures."]}}